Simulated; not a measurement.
{"formula": "BaSr2AlO4F", "space_group": "I4/mcm", "property": "point defect", "of": {"defect": "Cl on O's site"}, "method": {"name": "DD-RSH-CAM supercell at one k-point, with the atoms held where r²SCAN left them after a search in PBEsol, and corrected for its size", "program": "VASP 6.6.1, with our DFT code for the band gap and the permittivities, and pydefect 0.10.1 for the correction", "known_error": "Seventeen donors' levels were 0.19 eV from measured ones on average, but the six deeper than 0.1 eV were 0.4 off and the worst 1.7."}, "notes": ["Charges from +1 to −1 were calculated, in a supercell of 72 atoms whose images lie 9.8 Å apart. There, at one mean-value k-point, away from Γ, VASP relaxed eight defect structures with PBEsol, and then, with r²SCAN, the best at each charge that the defect held. A relaxation stops, often at its first step in the second functional, once it is predicted to gain under 4 meV more in the first or 8 meV in the second, and that gain is counted. One that runs out of steps may have up to 50 meV left. The size correction (after Kumagai and Oba) uses a static permittivity of 12.2 to 13.9 by axis.", "Only the nearest neighbours are listed, so longer bonds may be left out.", "In our tests on nine oxides of Zn, Cd or main-group metals, DD-RSH-CAM's gap was always wider than the measured one, by 0.7 eV on average. So this gap may be too wide, and levels may lie nearer one edge or both than is given.", "The remaining notes are on the crystal's structure and ground state.", "The gap in r²SCAN is typically 20 to 30% too narrow, by our tests."], "caution": "Some of these results are doubtful; see the notes after them.", "values": {"host_band_gap_eV": 7.86, "stable_charges": null, "transition_levels": [{"charges": "+1/-1", "above_valence_band_eV": null, "below_conduction_band_eV": null}]}, "structure": {"cell": {"a": 6.901, "c": 11.206}, "sites": [["Ba", "4a", 0, 0, 0.25], ["Sr", "8h", 0.1688, 0.6688, 0], ["Al", "4b", 0, 0.5, 0.25], ["O", "16l", 0.1385, 0.6385, 0.3535], ["F", "4c", 0, 0, 0]], "relaxed_in": "r²SCAN", "starting_structure": "a calculated one from the Materials Cloud three-dimensional crystals database, as copied in the data set Massive Atomic Diversity"}, "ground_state": {"method": "r²SCAN", "program": "our DFT code", "energy_above_hull_meV_per_atom": 0, "magnetic_order": "none"}, "notes_on_the_results": {"notes": ["VASP then ran DD-RSH-CAM on two of the defect's structures and on the perfect cell, with the atoms held. Those are the states that were stable in r²SCAN or might become so, and the hybrid hasn't tested any other charge. The valence-band top is the perfect cell's highest level, moved by r²SCAN's step from its k-point to the true top, and the gap of 7.9 eV is DD-RSH-CAM's by our DFT code. DD-RSH-CAM's share of exact exchange falls from 100% at short range to 30% at long range, which is the inverse of the crystal's electronic permittivity, and is half way between at 0.3 Å.", "The study in r²SCAN has these doubts. At a charge of −1, but for the move of the conduction-band bottom to HSE06's, electrons are bound hardly more deeply than in the perfect crystal, if at all, and may lie on the host. So that charge isn't counted. Whether a charge more negative than 0 is stable isn't known, since that turns on an energy that this method can't give. The hybrid ran only on its structures, so a level beside a charge of −1 isn't settled here either.", "As the Fermi level rises through the gap, the defect's charge seems to go from +1 to −1. (+1/−1) isn't settled: at a charge of 0, the search for a trapped electron found only one that has at most a quarter of its orbital on any one atom, and whose depth this method can't give. Such a carrier can still be a small polaron that one atom shares with its neighbours. By r²SCAN or r²SCAN+rVV10, with the self-interaction taken out, most that we examined had over two thirds of their orbital on seven atoms. Whatever that state's energy, the charges +1 and −1 cross 6.93 eV above the valence-band top and 0.93 eV below the conduction-band bottom, so the donor level is at least that deep. The charge of −1 may not be stable at all, since the state at a charge of 0 may lie lower.", "Counting from the valence-band top, the study from r²SCAN's energies, in HSE06's gap of 6.1 eV, has (+1/−1) unsettled at 5.64 eV. Not all of that study's levels are settled.", "At a charge of +1, it has 1 Al at 2.25 Å, 3 Sr at 2.72 to 2.97 Å and 2 Ba at 3.00 Å, where O had 1 Al at 1.78 Å, 3 Sr at 2.50 to 2.69 Å and 2 Ba at 2.91 Å, and lies 0.3 Å off the site. At a charge of −1, it has 1 Al at 2.53 Å, 3 Sr at 2.65 to 2.88 Å, 4 O at 2.76 to 3.04 Å and 2 Ba at 2.99 Å, where O had 1 Al at 1.78 Å, 3 Sr at 2.50 to 2.69 Å, 3 O at 2.70 to 3.01 Å and 2 Ba at 2.91 Å."]}, "run_times": {"this_property": ["Our DFT code, r²SCAN DFPT permittivity and Born charges with their ground state (18 atoms, 32 k-points, further k-points of its own for the field's response): 10 s on 16 vCPUs (AMD EPYC).", "Our DFT code, RPA@r²SCAN dielectric matrix at one q-point with its ground state (18 atoms, 4 k-points, 1,113 empty bands, 150 eV screening cutoff): 29 s on 16 vCPUs (AMD EPYC).", "Our DFT code, DD-RSH-CAM single point (18 atoms, 3×3×3 k-mesh): 29 s on 16 vCPUs (AMD EPYC).", "Our DFT code, DD-RSH-CAM's screened stand-in single point with band energies (18 atoms, 3×3×3 k-mesh, bands at 2 k-points): 48 s on 16 vCPUs (AMD EPYC).", "Our DFT code, r²SCAN single point (18 atoms, 32 k-points): 8 s on 4 vCPUs (AMD EPYC).", "Our DFT code, HSE06 single point with band energies (18 atoms, 3×3×3 k-mesh, bands at 2 k-points): 40 s on 16 vCPUs (AMD EPYC).", "Our DFT code, r²SCAN single point with band energies (18 atoms, 75 k-points, bands at 4 k-points): 9 s on 4 vCPUs (AMD EPYC).", "Our DFT code, r²SCAN DFPT Γ-point phonons, permittivity and Born charges with their ground state (18 atoms, 32 k-points, further k-points of its own for the field's response): 32 s on 16 vCPUs (AMD EPYC).", "pydefect, finite-size charge corrections, 16 runs: 2 to 5 s each on 4 vCPUs, summing to 49 s.", "Its runs, timed or not, include those on the perfect crystal, and the semilocal search for the defect's structures."]}}